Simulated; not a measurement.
{"formula": "Ra2PuSnO6", "space_group": "Fm-3m", "property": "Bader charges", "method": {"name": "r²SCAN+U (U = 1 eV on Pu), with Bader's analysis of the density", "program": "our DFT code", "known_error": "In our tests on over 100 crystals, our DFT code's and VASP's mean charges of an element differed by 0.01 e in the median, and by about 0.3 e at most, in perchlorates, where our DFT code's match a calculation with all the electrons."}, "notes": ["A Bader charge is not an oxidation state: in a salt it's usually smaller, and in an alloy it also counts how the atoms share the space.", "Our own script averages the atoms' charges, and gives any maximum of the density on a bond between two like atoms of a non-metal or metalloid to those atoms.", "The values leave out spin–orbit coupling.", "The remaining notes are on the crystal's structure and ground state.", "Nearly all the compounds of Ra from which the hull is built are copies of like elements' compounds, so a missing competing phase is likelier than usual.", "With spin–orbit coupling a gap in r²SCAN+U is usually too narrow, so it needn't be nearer the real one than the gap without.", "r²SCAN+U can choose the wrong magnetic order, or give one to a crystal that really has none."], "caution": "The crystal's structure or ground state is in some doubt; see the notes after the results.", "values": {"mean_charges_e": {"Ra": 1.61, "Pu": 2.41, "Sn": 2.53, "O": -1.36}, "mean_basin_volumes_Å3": {"Ra": 25.8, "Pu": 15.4, "Sn": 9.9, "O": 13.9}}, "structure": {"cell": {"a": 8.626}, "sites": [["Ra", "8c", 0.25, 0.25, 0.25], ["Pu", "4a", 0, 0, 0], ["Sn", "4b", 0.5, 0.5, 0.5], ["O", "24e", 0.2583, 0, 0]], "relaxed_in": "r²SCAN+U (U = 1 eV on Pu)", "starting_structure": "a guess, made by putting other elements into another crystal's structure, with its cell estimated from like compounds, by learned potentials and a fit to DFT's volumes"}, "ground_state": {"method": "r²SCAN+U", "program": "our DFT code", "energy_above_hull_meV_per_atom": 0, "magnetic_order": "ferromagnetic"}, "notes_on_the_results": {"notes": ["The remaining notes are on the crystal's structure and ground state.", "The ground state's moments on plutonium are the spins alone, without the orbital moments that spin–orbit coupling brings. The real moments on plutonium, and their order, may be quite different, or they may vanish.", "An order of the f orbitals strains the crystal by up to 0.3% and shifts atoms by up to 0.01 Å, which is averaged out in the structure that is given."]}, "run_times": {"this_property": ["Our DFT code, r²SCAN+U single point with Bader charges (10 atoms, 8×8×8 k-mesh, spin-polarised): 33 s on 16 vCPUs (Intel Xeon)."]}}